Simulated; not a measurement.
{"formula": "HfZr2Fe3", "space_group": "P4/mmm", "property": "magnetic ordering temperature, exchange couplings and magnons", "method": {"name": "r²SCAN linear response, with a classical Monte Carlo", "program": "The DFT code and UppASD 6.0.2"}, "notes": ["The spins are turned slightly, with all the electrons free to relax, and the energy is mapped on E = −Σ J e·e over pairs of unit vectors, so a positive J favours parallel spins.", "The Curie–Weiss temperature is much rougher than an ordering temperature, and can have the wrong sign where couplings compete.", "A coupling's neighbours are the number of such pairs that an atom of its first site has, on average.", "An element's sites are numbered as they come in the structure.", "The values leave out spin–orbit coupling.", "The remaining notes are on the crystal's structure and ground state.", "r²SCAN puts the magnetic metals Cr, Fe and Co too low in energy beside many of their compounds, so one that has been made can seem unstable, most of all where that element is among its competing phases.", "r²SCAN can give a metal moments that are too large, or that the real one lacks, and can choose the wrong order."], "caution": "Some of these results are doubtful; see the notes after them.", "values": {"neel_temperature_K": 547, "mean_field_temperature_K": 662, "curie_weiss_temperature_K": 311, "model_keeps_the_order": true, "magnon_bandwidth_meV": 403, "fastest_magnon_speed_km_per_s": 70, "slowest_magnon_speed_km_per_s": 37, "mean_spins_by_hirshfeld_partitioning_μB": {"Fe1": 1.31, "Fe2": 1.23}, "chief_couplings": [{"pair": "Fe2–Fe2", "distance_Å": 3.1, "neighbours": 1, "spins": "opposed", "J_meV": 7.6}, {"pair": "Fe2–Fe2", "distance_Å": 3.18, "neighbours": 4, "spins": "parallel", "J_meV": 20.7}, {"pair": "Fe2–Fe2", "distance_Å": 6.36, "neighbours": 4, "spins": "parallel", "J_meV": 8.8}, {"pair": "Fe1–Fe2", "distance_Å": 3.16, "neighbours": 2, "spins": "opposed", "J_meV": 10.7}, {"pair": "Fe1–Fe2", "distance_Å": 4.48, "neighbours": 8, "spins": "opposed", "J_meV": -3.3}, {"pair": "Fe1–Fe2", "distance_Å": 5.5, "neighbours": 8, "spins": "opposed", "J_meV": -4.9}, {"pair": "Fe1–Fe1", "distance_Å": 3.18, "neighbours": 4, "spins": "parallel", "J_meV": 24.6}, {"pair": "Fe1–Fe1", "distance_Å": 6.36, "neighbours": 4, "spins": "parallel", "J_meV": 8.4}]}, "structure": {"cell": {"a": 3.182, "c": 9.413}, "sites": [["Hf", "1a", 0, 0, 0], ["Zr", "2g", 0, 0, 0.3321], ["Fe", "1d", 0.5, 0.5, 0.5], ["Fe", "2h", 0.5, 0.5, 0.1645]], "relaxed_in": "r²SCAN", "starting_structure": "a calculated one from the Alexandria database"}, "ground_state": {"method": "r²SCAN", "program": "dft", "energy_above_hull_meV_per_atom": 118, "magnetic_order": "antiferromagnetic"}, "notes_on_the_results": {"notes": ["In this calculation it is a metal. The spins of Fe1 and Fe2 are given the atoms' own moments, by Hirshfeld's partitioning, since the DFT code's figure for the moment that turns with each is much smaller, or of the other sign. The magnons depend on that choice, and are rough.", "All of one atom's couplings add up to: Fe1 +179, Fe2 +166 meV. In such a sum each counts as positive where it favours this order. The model fades them out between 12 and 24 Å, and each sum is of the faded ones, though the chief couplings are given whole. In the model, parallel spins lie 45 meV per spin above this order, with the structure held.", "In the model this order is stable against every small turn, so no spiral, canting or other order lies lower.", "The magnons are from linear spin-wave theory without anisotropy. The higher magnons would be broadened by the electrons' spin flips.", "The response is on a k-mesh of 726 points, with a smearing of 0.1 eV.", "A metal's distant couplings converge slowly. In our test on 142 metals of up to 16 atoms, by the force theorem, a k-mesh 1.5 times as fine, with the couplings faded out by 36 Å, changed the mean-field temperature by a median 1%. It changed those stiffnesses and magnon speeds that we would give as values by a median 3%, and one in ten by over 14%, and it reversed the order's stability against small turns in 9 of the metals."]}, "run_times": {"this_property": ["r²SCAN single point (12 atoms, 72 k-points, spin-polarised, light settings): 19 s on 4 vCPUs (AMD EPYC).", "r²SCAN single point with exchange couplings (12 atoms, 726 k-points, spin-polarised): 10 min on 16 vCPUs (Intel Xeon).", "UppASD, classical Heisenberg Monte Carlo temperature scan with the model's ground state and spin waves (6 spins and 5,522 couplings per cell, supercells of some thousands of spins): 13 min on 4 vCPUs (AMD EPYC).", "Together these used 3.6 vCPU-hours."]}}